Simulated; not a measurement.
{"material": "amorphous SiO₂/largely crystalline HfO₂ with an oxide layer of 75% Ti and 25% Ce", "family": "dipole layers between amorphous silica and largely crystalline hafnia", "design": {"dopant": "Ti", "codopant": "Ce", "share": 25}, "added_cations_1e14_per_cm2": {"Ce": 1.81, "Ti": 5.44}, "method": "Learned potentials made this structure. NEP89 quenched the two films, and PET-MAD relaxed them, and then, with every mass set to 25 u, melted the middle of the stack at 5000 K, held it at 3200 K for 4.5 ps, cooled it to 1400 K in 9 ps and then to 100 K, and relaxed it. r²SCAN at 500 eV (PAW, Γ point, dipole correction) then relaxed it for up to 12 steps, towards 0.12 eV/Å. Atoms tagged 0 stayed where the potentials put them, and those tagged 2 moved as one body. The undoped stacks' and crystalline oxides' values were calculated beforehand in the DFT code, with the same PAW files. A threshold shift is the vacuum step of a blank, which is the same stack with a layer of HfO₂, less this stack's.", "check_against_measurements": "This method missed its check: for six elements, differences between mean shifts were 0.32 V off, where 0.25 was allowed and predicting no change gives 0.44. That supports a large change's direction, and not its size. The other quantities are unchecked. No measured shift was compared for Ce. Measured with Ti alone, in other stacks: about +0.25 V for 1 nm of its oxide (Maeng et al., Applied Physics Letters 96, 082905, 2010).", "limits": "There is no silicon channel, gate metal or fixed charge, and the layer was put at the interface by hand. The potentials have no explicit long-range electrostatics. PET-MAD's energies favour large dipoles more than r²SCAN's do, so it probably exaggerates differences between layers. The slab's free faces can set its gap. The melt's height is fixed by an assumed volume for each oxide, which the added thickness mostly repeats.", "note": "This is one small glass. Its step scatters from glass to glass by 0.6 to 1.2 V, depending on the layer, so only the mean of many is a prediction. A state's shares are as the DFT code divides it among the atoms, and another division would give other shares.", "zero_of_the_shifts": "The blank only adds HfO₂ to HfO₂, which should shift nothing, yet its vacuum step lies 0.26 ± 0.05 V from that of the stack with no layer, for an unknown cause. So the zero of these shifts is unsure by about that much, and those from the blank were mostly more negative than the measured ones.", "threshold_shift_of_all_cells_V": {"mean": -0.278, "standard_error": 0.061, "cells": 122, "mean_from_the_stack_with_no_layer": -0.015}, "r2SCAN": {"vacuum_step_hafnia_less_silica_eV": -1.312, "slab_gap_eV": 1.631, "highest_filled_state_shares": {"Si": 0.0, "O": 0.95, "Hf": 0.02, "Ce": 0.01, "Ti": 0.02}, "lowest_empty_state_shares": {"Si": 0.0, "O": 0.03, "Hf": 0.0, "Ce": 0.96, "Ti": 0.0}, "threshold_shift_V": -0.081, "largest_force_left_eV_per_angstrom": 0.115, "dopants": {"Ce": {"effective_coordination_number": 3.86, "oxygen_bond_angstrom": 2.169, "share_of_its_oxygens_on_Si": 0.11, "share_of_its_oxygens_on_Hf": 0.78}, "Ti": {"effective_coordination_number": 4.72, "oxygen_bond_angstrom": 1.895, "share_of_its_oxygens_on_Si": 0.21, "share_of_its_oxygens_on_Hf": 0.67}}, "Si_O_Si_bridges": 44, "oxygens_on_one_Si": 8, "O_O_bonds": 0}, "structure_from_the_learned_potentials": {"cell_angstrom": [10.5, 10.5, 29.0], "elements": "Si O O O O O O O O O Si Si O Si O O O O O Si O O Si Si Si O O Si O O O O O Si Si Si Si O O O Si O Si O O Si O Si O O O O O O O Si Si O O Si O Si Si O O Si O O O O O Si Hf Hf O Hf Hf O O O Hf O Hf O O O O O O O O O O O Hf Hf O O O O O O O O O O O Hf O O O Hf O Hf Hf O Hf O O Hf O Hf Hf O O Hf O O Hf O O Hf Hf O Hf O O O Hf O Hf O O Hf Ce O O Ce O Ti O O O O O O O Ti Ti O O O Ti O O Ti O Ti", "tags": "010010000000111110100001100110100011110101010110101010110010011000011110111212122212222222211122112221121221121212111212122211122111212111121221111111111111111111111111", "positions_angstrom": [[1.001, 0.464, 6.295], [0.921, 9.476, 10.087], [0.733, 9.462, 5.669], [10.414, 1.648, 5.954], [2.788, 9.88, 12.183], [9.079, 9.995, 8.633], [3.467, 5.588, 7.508], [7.79, 6.24, 5.307], [2.524, 7.428, 5.682], [0.857, 7.606, 7.62], [3.625, 1.691, 6.759], [9.263, 5.832, 5.89], [9.334, 2.467, 12.165], [4.314, 9.91, 11.692], [5.018, 0.744, 12.312], [8.261, 6.411, 18.117], [7.031, 6.987, 12.157], [1.061, 4.887, 7.857], [9.456, 8.043, 11.631], [0.24, 6.236, 8.25], [2.949, 3.075, 7.246], [9.174, 3.035, 7.987], [0.988, 7.881, 6.018], [7.044, 5.902, 19.057], [2.617, 3.743, 11.293], [4.939, 6.402, 5.359], [7.831, 2.153, 5.929], [0.178, 1.662, 11.594], [0.189, 6.373, 9.901], [4.55, 7.909, 7.439], [5.072, 2.017, 10.043], [6.599, 3.22, 7.987], [0.977, 0.293, 7.901], [2.572, 4.368, 8.12], [8.023, 2.943, 11.297], [0.053, 10.496, 9.17], [0.087, 6.85, 11.491], [7.236, 9.05, 10.479], [10.41, 6.859, 5.297], [5.068, 8.53, 12.015], [3.802, 6.824, 6.474], [7.855, 2.045, 9.969], [9.294, 2.764, 6.363], [8.089, 4.341, 10.303], [5.089, 1.95, 6.091], [6.235, 7.878, 11.075], [2.767, 4.025, 9.693], [7.906, 3.385, 8.964], [1.46, 2.647, 11.628], [3.947, 0.714, 7.992], [4.999, 10.017, 14.845], [9.305, 6.053, 7.514], [10.416, 1.355, 10.028], [6.349, 5.993, 7.469], [2.391, 5.11, 12.09], [5.215, 2.216, 11.65], [7.565, 9.588, 8.963], [6.233, 4.165, 5.532], [1.332, 7.831, 12.001], [6.339, 5.727, 5.862], [6.504, 0.295, 8.737], [5.008, 0.649, 9.179], [1.295, 9.438, 11.677], [2.498, 0.951, 5.847], [7.126, 8.416, 7.944], [6.422, 2.822, 6.4], [9.533, 4.225, 5.638], [10.19, 5.708, 12.594], [5.671, 7.106, 9.763], [4.018, 3.232, 11.988], [4.372, 9.981, 10.085], [5.906, 7.376, 8.174], [1.869, 2.864, 19.482], [8.737, 2.851, 19.431], [10.186, 6.217, 16.37], [8.796, 7.084, 23.274], [5.28, 8.148, 19.627], [1.792, 8.338, 21.689], [3.572, 9.412, 20.078], [1.795, 0.364, 21.884], [3.545, 9.751, 22.173], [5.295, 8.339, 21.691], [3.098, 5.362, 13.932], [0.048, 5.934, 23.697], [3.545, 3.128, 23.644], [8.795, 5.612, 21.888], [0.045, 8.374, 23.646], [5.293, 3.088, 21.688], [7.041, 3.126, 23.644], [7.044, 8.377, 23.649], [3.546, 0.688, 23.698], [5.294, 1.354, 18.03], [3.51, 4.282, 19.931], [6.645, 2.842, 12.16], [3.545, 4.499, 22.173], [0.045, 9.749, 22.176], [5.027, 5.887, 14.128], [1.904, 8.99, 17.993], [0.046, 3.126, 23.642], [7.044, 0.687, 23.703], [1.795, 3.089, 21.688], [7.01, 9.524, 20.047], [1.86, 6.293, 18.116], [3.546, 5.937, 23.7], [7.074, 4.429, 19.778], [8.794, 8.339, 21.691], [5.297, 0.363, 21.884], [0.072, 10.29, 17.921], [8.411, 4.556, 14.863], [5.294, 5.613, 21.885], [0.385, 0.19, 12.301], [7.044, 9.749, 22.178], [2.987, 0.77, 16.593], [1.796, 7.084, 23.272], [5.223, 2.915, 19.336], [7.077, 6.996, 20.251], [7.022, 0.257, 18.403], [8.794, 0.362, 21.889], [5.653, 6.426, 18.344], [5.296, 1.834, 23.272], [8.43, 3.384, 17.53], [8.795, 1.835, 23.273], [5.294, 7.084, 23.274], [7.043, 5.938, 23.698], [5.281, 9.398, 18.075], [3.561, 0.216, 18.459], [3.631, 1.741, 19.816], [0.046, 0.687, 23.698], [1.796, 1.836, 23.271], [0.004, 6.844, 19.867], [0.023, 9.401, 19.927], [1.74, 7.801, 19.633], [7.044, 4.5, 22.173], [1.476, 1.003, 18.816], [0.046, 4.5, 22.172], [0.032, 3.662, 19.917], [6.959, 1.866, 19.754], [0.298, 3.658, 15.045], [8.927, 7.956, 19.691], [1.798, 5.614, 21.881], [1.577, 7.36, 16.348], [3.541, 8.378, 23.643], [8.794, 3.088, 21.689], [1.892, 2.512, 15.825], [5.746, 5.802, 15.982], [3.627, 6.888, 19.682], [8.674, 9.022, 17.97], [8.941, 2.565, 15.731], [7.426, 0.445, 16.307], [3.563, 5.478, 18.322], [2.45, 8.761, 15.198], [3.726, 6.299, 16.467], [2.224, 3.526, 17.649], [9.042, 7.211, 14.496], [0.099, 1.337, 16.429], [1.483, 6.204, 14.672], [7.643, 9.516, 13.696], [8.308, 7.97, 13.015], [3.164, 10.368, 14.971], [10.448, 8.719, 16.389], [3.18, 3.75, 14.924], [4.972, 4.182, 17.728], [6.676, 9.625, 15.257], [9.065, 1.003, 18.71], [2.223, 1.216, 14.281], [8.961, 7.576, 16.474], [7.022, 7.888, 15.961], [10.021, 5.401, 14.516]]}, "structure_after_r2SCAN": {"cell_angstrom": [10.5, 10.5, 29.0], "elements": "Si O O O O O O O O O Si Si O Si O O O O O Si O O Si Si Si O O Si O O O O O Si Si Si Si O O O Si O Si O O Si O Si O O O O O O O Si Si O O Si O Si Si O O Si O O O O O Si Hf Hf O Hf Hf O O O Hf O Hf O O O O O O O O O O O Hf Hf O O O O O O O O O O O Hf O O O Hf O Hf Hf O Hf O O Hf O Hf Hf O O Hf O O Hf O O Hf Hf O Hf O O O Hf O Hf O O Hf Ce O O Ce O Ti O O O O O O O Ti Ti O O O Ti O O Ti O Ti", "tags": "010010000000111110100001100110100011110101010110101010110010011000011110111212122212222222211122112221121221121212111212122211122111212111121221111111111111111111111111", "positions_angstrom": [[1.001, 0.464, 6.295], [0.957, 9.542, 10.08], [0.733, 9.462, 5.669], [10.414, 1.648, 5.954], [2.766, 9.986, 12.192], [9.079, 9.995, 8.633], [3.467, 5.588, 7.508], [7.79, 6.24, 5.307], [2.524, 7.428, 5.682], [0.857, 7.606, 7.62], [3.625, 1.691, 6.759], [9.263, 5.832, 5.89], [9.304, 2.519, 12.162], [4.293, 9.963, 11.684], [5.011, 0.8, 12.27], [8.087, 6.799, 17.93], [7.04, 7.095, 12.147], [1.061, 4.887, 7.857], [9.464, 8.204, 11.486], [0.24, 6.236, 8.25], [2.949, 3.075, 7.246], [9.174, 3.035, 7.987], [0.988, 7.881, 6.018], [6.862, 6.316, 18.865], [2.589, 3.805, 11.278], [4.939, 6.402, 5.359], [7.831, 2.153, 5.929], [0.152, 1.725, 11.572], [0.181, 6.416, 9.882], [4.55, 7.909, 7.439], [5.068, 2.054, 10.008], [6.599, 3.22, 7.987], [0.977, 0.293, 7.901], [2.572, 4.368, 8.12], [7.995, 2.988, 11.29], [0.046, 10.526, 9.167], [0.051, 6.972, 11.427], [7.187, 9.083, 10.487], [10.41, 6.859, 5.297], [5.002, 8.556, 12.003], [3.802, 6.824, 6.474], [7.84, 2.058, 9.982], [9.294, 2.764, 6.363], [8.081, 4.364, 10.285], [5.089, 1.95, 6.091], [6.172, 7.909, 11.063], [2.782, 4.041, 9.681], [7.906, 3.385, 8.964], [1.399, 2.744, 11.579], [3.947, 0.714, 7.992], [4.827, 10.238, 14.691], [9.305, 6.053, 7.514], [10.385, 1.388, 10.014], [6.349, 5.993, 7.469], [2.349, 5.214, 12.002], [5.182, 2.276, 11.608], [7.565, 9.588, 8.963], [6.233, 4.165, 5.532], [1.321, 7.902, 11.986], [6.339, 5.727, 5.862], [6.504, 0.295, 8.737], [5.011, 0.668, 9.172], [1.28, 9.512, 11.672], [2.498, 0.951, 5.847], [7.126, 8.416, 7.944], [6.422, 2.822, 6.4], [9.533, 4.225, 5.638], [10.096, 5.854, 12.517], [5.642, 7.111, 9.762], [3.975, 3.266, 11.96], [4.356, 10.012, 10.083], [5.906, 7.376, 8.174], [1.692, 3.257, 19.269], [8.55, 3.259, 19.215], [10.016, 6.576, 16.241], [8.618, 7.515, 23.049], [5.111, 8.565, 19.411], [1.614, 8.77, 21.464], [3.392, 9.816, 19.847], [1.618, 0.795, 21.659], [3.367, 10.182, 21.948], [5.117, 8.77, 21.466], [2.942, 5.735, 13.809], [-0.13, 6.366, 23.472], [3.367, 3.559, 23.419], [8.617, 6.043, 21.662], [-0.133, 8.805, 23.421], [5.115, 3.519, 21.463], [6.863, 3.558, 23.418], [6.866, 8.808, 23.424], [3.368, 1.119, 23.473], [5.122, 1.784, 17.81], [3.338, 4.695, 19.702], [6.608, 2.906, 12.139], [3.367, 4.93, 21.948], [-0.133, 10.18, 21.95], [4.897, 6.21, 13.967], [1.726, 9.377, 17.768], [-0.132, 3.557, 23.417], [6.866, 1.118, 23.477], [1.618, 3.52, 21.463], [6.838, 9.937, 19.815], [1.694, 6.686, 17.918], [3.368, 6.368, 23.475], [6.875, 4.843, 19.581], [8.616, 8.77, 21.466], [5.119, 0.794, 21.658], [-0.097, 10.675, 17.7], [8.245, 4.842, 14.707], [5.116, 6.044, 21.659], [0.35, 0.249, 12.285], [6.867, 10.181, 21.952], [2.846, 1.119, 16.359], [1.619, 7.515, 23.046], [5.057, 3.323, 19.14], [6.899, 7.407, 20.056], [6.84, 0.67, 18.182], [8.616, 0.794, 21.663], [5.49, 6.848, 18.132], [5.118, 2.266, 23.046], [8.178, 3.806, 17.335], [8.617, 2.266, 23.048], [5.116, 7.516, 23.048], [6.865, 6.369, 23.472], [5.11, 9.811, 17.858], [3.395, 0.633, 18.25], [3.461, 2.147, 19.611], [-0.132, 1.118, 23.473], [1.618, 2.267, 23.046], [-0.166, 7.262, 19.652], [-0.155, 9.82, 19.702], [1.569, 8.22, 19.43], [6.866, 4.931, 21.948], [1.312, 1.403, 18.579], [-0.132, 4.931, 21.947], [-0.146, 4.053, 19.671], [6.785, 2.262, 19.552], [0.135, 3.989, 14.941], [8.752, 8.37, 19.485], [1.62, 6.045, 21.656], [1.376, 7.748, 16.156], [3.363, 8.809, 23.418], [8.616, 3.52, 21.464], [1.764, 2.852, 15.636], [5.592, 6.079, 15.818], [3.459, 7.298, 19.465], [8.493, 9.419, 17.756], [8.764, 2.891, 15.582], [7.246, 0.79, 16.075], [3.378, 5.897, 18.123], [2.217, 9.124, 14.955], [3.565, 6.661, 16.246], [2.086, 3.897, 17.442], [8.952, 7.533, 14.322], [-0.041, 1.662, 16.195], [1.294, 6.526, 14.537], [7.509, 9.811, 13.503], [8.255, 8.271, 12.843], [2.996, 10.699, 14.74], [10.262, 9.093, 16.178], [3.047, 4.114, 14.763], [4.836, 4.595, 17.51], [6.53, 9.928, 15.05], [8.885, 1.434, 18.427], [2.094, 1.589, 14.067], [8.79, 7.942, 16.306], [6.88, 8.205, 15.763], [9.881, 5.698, 14.405]]}, "run_times": ["melt and quench of 2 cells with the learned potential PET-MAD, 64 runs (168 atoms): 2,931 to 5,860 s each on 4 vCPUs (AMD EPYC).", "r²SCAN relaxation, 128 runs (168 atoms): 215 to 11,271 s each on 16 vCPUs (AMD EPYC, Intel Xeon).", "HSE06 single point, 4 runs (168 atoms): 455 to 694 s each on 16 vCPUs (AMD EPYC)."]}